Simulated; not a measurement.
{"formula": "Bi2MgO4", "space_group": "C2/m", "property": "point defect", "of": {"defect": "O vacancy", "site": ["O", "4i", 0.3779, 0, 0.5502]}, "method": {"name": "DD-RSH-CAM supercell at one k-point, with the atoms held where r²SCAN left them after a search in PBEsol, and corrected for its size", "program": "VASP 6.6.1, with our DFT code for the band gap and the permittivities, and pydefect 0.10.1 for the correction", "known_error": "Seven anion vacancies' levels were 0.2 eV from measured ones on average."}, "notes": ["VASP then ran DD-RSH-CAM on four of the defect's structures and on the perfect cell, with the atoms held. Those are the states that were stable in r²SCAN or might become so, and the hybrid hasn't tested any other charge. The valence-band top is the perfect cell's highest level, moved by r²SCAN's step from its k-point to the true top, and the gap of 4.1 eV is DD-RSH-CAM's by our DFT code. These values leave out spin–orbit coupling, which narrows the ground state's gap by 0.08 eV. DD-RSH-CAM's share of exact exchange falls from 100% at short range to 21% at long range, which is the inverse of the crystal's electronic permittivity, and is half way between at 0.4 Å.", "In our tests on nine oxides of Zn, Cd or main-group metals, DD-RSH-CAM's gap was always wider than the measured one, by 0.7 eV on average. So this gap may be too wide, and levels may lie nearer one edge or both than is given."], "caution": "Some of these results are doubtful; see the notes after them.", "structure": {"cell": {"a": 10.306, "b": 3.365, "c": 6.701, "beta": 115.17}, "sites": [["Bi", "4i", 0.2051, 0, 0.2265], ["Mg", "2c", 0, 0, 0.5], ["O", "4i", 0.1679, 0, 0.8056], ["O", "4i", 0.3779, 0, 0.5502]], "relaxed_in": "r²SCAN", "starting_structure": "a calculated one from the Materials Project"}, "values": {"host_band_gap_eV": 4.06, "stable_charges": [2, 0], "further_charges_may_be_stable": true, "transition_levels": [{"charges": "+2/0", "above_valence_band_eV": 3.1, "below_conduction_band_eV": 0.96}]}, "ground_state": {"method": "r²SCAN", "program": "our DFT code", "energy_above_hull_meV_per_atom": 49, "magnetic_order": "none"}, "notes_on_the_results": {"notes": ["Charges from +2 to 0 were calculated, in a supercell of 56 atoms whose images lie 9.5 Å apart. There, at one mean-value k-point, away from Γ, VASP relaxed seven defect structures with PBEsol, and then, with r²SCAN, the best at each charge that the defect held. A relaxation stops, often at its first step in the second functional, once it is predicted to gain under 4 meV more in the first or 8 meV in the second, and that gain is counted. One that runs out of steps may have up to 50 meV left. The size correction (after Kumagai and Oba) uses a static permittivity of 8 to 42 by axis. Of two sites it is on the one that is lowest at a charge of +2, by 0.42 eV in PBEsol. Its other charges were started only there, and on another site its levels may differ.", "As the Fermi level rises through the gap, the defect's charge goes from +2 to 0. (+2/0) lies 3.10 eV above the valence-band top and 0.96 eV below the conduction-band bottom. It takes more than one electron at once (negative U), and there the charge +1 lies 0.30 eV higher. No negative state was found to be stable in the gap.", "Counting from the valence-band top, the study from r²SCAN's energies, in HSE06's gap of 3.2 eV, has (+2/0) at 2.52 eV. That puts (+2/0) 0.71 eV below HSE06's conduction-band bottom.", "At a charge of +2, its nearest Bi (at first 2.14 Å away) moves about 0.5 Å outwards, and its 2 nearest Mg (at first 2.21 Å away) move about 0.25 Å outwards. At a charge of 0, its nearest Bi (at first 2.14 Å away) moves about 0.3 Å inwards, and its 2 nearest Mg (at first 2.21 Å away) move about 0.25 Å outwards.", "At a charge of 0, DD-RSH-CAM leaves a force of 0.7 eV/Å, net of any in the perfect cell, on an atom, so that state might gain up to some tenths of an eV by relaxing.", "No run was made at a negative charge, since the search stops where PBEsol shows no level of the defect's own for more electrons, so such a state isn't ruled out.", "The remaining notes are on the crystal's structure and ground state.", "The crystal's relaxation began in space group C2/m with 14 atoms in the primitive cell, and ended within 0.03 Å of a smaller cell in that group.", "Another structure of this formula, one built by analogy with a form of MgSb₂O₄, in space group P4_2/mbc, lies 39 meV per atom below the crystal.", "Without spin–orbit coupling, a wide gap in r²SCAN of an oxide of Bi is typically within about 10% of the measured edge of absorption."]}, "run_times": {"this_property": ["Our DFT code, r²SCAN DFPT permittivity and Born charges with their ground state (7 atoms, 108 k-points, further k-points of its own for the field's response): 9 s on 16 vCPUs (AMD EPYC).", "Our DFT code, RPA@r²SCAN dielectric matrix at one q-point with its ground state (7 atoms, 9 k-points, 944 empty bands, 150 eV screening cutoff): 10 s on 16 vCPUs (AMD EPYC).", "Our DFT code, DD-RSH-CAM single point (7 atoms, 108 k-points): 39 s on 16 vCPUs (AMD EPYC).", "Our DFT code, DD-RSH-CAM's screened stand-in single point with band energies (7 atoms, 108 k-points, bands at 3 k-points): 37 s on 16 vCPUs (Intel Xeon).", "Our DFT code, r²SCAN single point, 2 runs (7 atoms): 7 s (108 k-points) and 19 s (450 k-points) on 4 vCPUs.", "Our DFT code, HSE06 single point with band energies (7 atoms, 108 k-points, bands at 3 k-points): 45 s on 16 vCPUs (Intel Xeon).", "Our DFT code, r²SCAN single point with band energies (7 atoms, 225 k-points, bands at 4 k-points): 9 s on 4 vCPUs (Intel Xeon Platinum 8488C).", "Our DFT code, r²SCAN DFPT Γ-point phonons, permittivity and Born charges with their ground state (7 atoms, 108 k-points, further k-points of its own for the field's response): 13 s on 16 vCPUs (AMD EPYC).", "pydefect, finite-size charge corrections, 17 runs: 2 to 5 s each on 4 vCPUs, summing to 58 s.", "Its runs, timed or not, include those on the perfect crystal, and the semilocal search for the defect's structures."]}}